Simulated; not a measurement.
{"formula": "Ba3SrSb2O9", "space_group": "P-1", "property": "point defect", "of": {"defect": "La on Sr's site", "site": ["Sr", "1b", 0, 0, 0.5]}, "method": {"name": "HSE06 supercell at one k-point, with the atoms held where r²SCAN left them after a search in PBEsol, and corrected for its size", "program": "VASP 6.6.1, with our DFT code for the band gap and the permittivities, and pydefect 0.10.1 for the correction"}, "notes": ["Charges from +1 to −1 were calculated, in a supercell of 90 atoms whose images lie 10.6 Å apart. There, at one mean-value k-point, away from Γ, VASP relaxed twelve defect structures with PBEsol, and then, with r²SCAN, the best at each charge that the defect held. A relaxation stops, often at its first step in the second functional, once it is predicted to gain under 4 meV more in the first or 8 meV in the second, and that gain is counted. One that runs out of steps may have up to 50 meV left. The size correction (after Kumagai and Oba) uses a static permittivity of 16 to 28 by axis. Of two sites it is on the one that is lowest at a charge of +1, by 0.02 eV in PBEsol. Its other charges were started only there, and on another site its levels may differ.", "This La has its usual valence at a charge of +1, so at −1 the last electrons may be trapped on the host's atoms beside it. Only the nearest neighbours are listed, so longer bonds may be left out.", "The remaining notes are on the crystal's structure and ground state.", "The gap in r²SCAN is typically 20 to 30% too narrow, by our tests."], "caution": "Some of these results are doubtful; see the notes after them.", "values": {"host_band_gap_eV": 5.12, "stable_charges": null, "transition_levels": [{"charges": "+1/-1", "above_valence_band_eV": null, "below_conduction_band_eV": null}]}, "structure": {"cell": {"a": 6.114, "b": 6.118, "c": 15.173, "alpha": 90.17, "beta": 91.99, "gamma": 119.79}, "sites": [["Ba", "2i", 0.0115, 1.005, 0.2498], ["Ba", "2i", 0.3087, 0.6465, 0.9067], ["Ba", "2i", 0.3567, 0.6781, 0.5976], ["Sr", "1a", 0, 0, 0], ["Sr", "1b", 0, 0, 0.5], ["Sb", "2i", 0.3087, 0.6493, 0.344], ["Sb", "2i", 0.3591, 0.6874, 0.1562], ["O", "2i", 0.0542, 0.5641, 0.2346], ["O", "2i", 0.0815, 0.327, 0.3939], ["O", "2i", 0.1761, 0.8421, 0.3981], ["O", "2i", 0.1774, 0.3999, 0.0767], ["O", "2i", 0.2756, 0.908, 0.0906], ["O", "2i", 0.3131, 0.1996, 0.891], ["O", "2i", 0.4151, 0.2602, 0.5713], ["O", "2i", 0.4378, 0.486, 0.2544], ["O", "2i", 0.5151, 0.9468, 0.2612]], "relaxed_in": "r²SCAN", "starting_structure": "a measured one from the Crystallography Open Database"}, "ground_state": {"method": "r²SCAN", "program": "our DFT code", "energy_above_hull_meV_per_atom": 0, "magnetic_order": "none"}, "notes_on_the_results": {"notes": ["VASP then ran HSE06 on four of the defect's structures and on the perfect cell, with the atoms held. Those are the states that were stable in r²SCAN or might become so, with any other spin that lay lowest in PBEsol but that neither of the two could hold, and the hybrid hasn't tested any other charge. The valence-band top is the perfect cell's highest level, moved by r²SCAN's step from its k-point to the true top, and the gap of 5.1 eV is HSE06's by our DFT code. These values leave out spin–orbit coupling, which hardly changes the ground state's gap.", "The study in r²SCAN has these doubts. At a charge of −1, but for the move of the conduction-band bottom to HSE06's, electrons are bound hardly more deeply than in the perfect crystal, if at all, and may lie on the host. So that charge isn't counted. Whether a charge more negative than +1 is stable isn't known, since that turns on an energy that this method can't give. The hybrid ran only on its structures, so a level beside a charge of −1 isn't settled here either.", "As the Fermi level rises through the gap, the defect's charge seems to go from +1 to −1. (+1/−1) isn't settled, and came out 4.12 eV above the valence-band top and 1.00 eV below the conduction-band bottom. It takes more than one electron at once (negative U), and there the charge 0 lies 0.72 eV higher.", "Counting from the valence-band top, the study from r²SCAN's energies, in the same gap, has (+1/−1) at 4.13 eV. Not all of that study's levels are settled.", "At a charge of +1, it has 6 O at 2.33 to 2.37 Å, where Sr had 6 O at 2.37 to 2.44 Å. At a charge of −1, it has 6 O at 2.26 to 2.41 Å, where Sr had 6 O at 2.37 to 2.44 Å, and one O atom has moved 1.2 Å off its site.", "Where La has a partly filled d or f shell, its levels are less sure, since its structures and spins come from semilocal functionals, and a hybrid too can misplace such a shell. At a charge of −1 the extra electrons spread widely from each of the search's usual starting structures that settled in PBEsol, whose conduction band lies too low. So four distorted starting structures were relaxed again at a k-point where that band lies 0.38 eV higher. The lowest structure that kept those electrons localised was relaxed in r²SCAN at the usual k-point, and kept them there too.", "HSE06 often makes so wide a gap too narrow, by a few tenths of an eV or, in the widest, by over 2 eV, so levels may lie further from one edge or both than is given, and one just inside the true gap may be missed."], "on_the_method": {"known_error": "Twenty donors' levels were 0.13 eV from measured ones on average, but the eight deeper than 0.1 eV were 0.3 off and the worst 1.2."}}, "run_times": {"this_property": ["Our DFT code, r²SCAN single point (30 atoms, 24 k-points): 8 s on 16 vCPUs (Intel Xeon).", "Our DFT code, HSE06 single point with band energies (30 atoms, 12 k-points, bands at 4 k-points): 5.0 min on 16 vCPUs (Intel Xeon).", "Our DFT code, r²SCAN single point with band energies (30 atoms, 50 k-points, bands at 4 k-points): 22 s on 16 vCPUs (Intel Xeon).", "Our DFT code, r²SCAN DFPT Γ-point phonons, permittivity and Born charges with their ground state (30 atoms, 24 k-points, further k-points of its own for the field's response): 2.7 min on 16 vCPUs (AMD EPYC).", "pydefect, finite-size charge corrections, 21 runs: 1 to 4 s each on 4 vCPUs, summing to 47 s.", "Its runs, timed or not, include those on the perfect crystal, and the semilocal search for the defect's structures."]}}